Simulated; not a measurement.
{"material": "amorphous SiO₂/largely crystalline HfO₂ with an oxide layer of 75% Dy and 25% Sm", "family": "dipole layers between amorphous silica and largely crystalline hafnia", "design": {"dopant": "Dy", "codopant": "Sm", "share": 25}, "added_cations_1e14_per_cm2": {"Dy": 5.44, "Sm": 1.81}, "method": "Learned potentials made this structure. NEP89 quenched the two films, and PET-MAD relaxed them, and then, with every mass set to 25 u, melted the middle of the stack at 5000 K, held it at 3200 K for 4.5 ps, cooled it to 1400 K in 9 ps and then to 100 K, and relaxed it. r²SCAN in our DFT code at 500 eV (PAW, Γ point, dipole correction) then relaxed it for up to 12 steps, towards 0.12 eV/Å. Atoms tagged 0 stayed where the potentials put them, and those tagged 2 moved as one body. The undoped stacks' and crystalline oxides' values were calculated beforehand in our DFT code, with the same PAW files. A threshold shift is the vacuum step of a blank, which is the same stack with a layer of HfO₂, less this stack's. The learned potential is poor for open 4f shells, so it melted Y in place of Dy, and only the DFT relaxation tells the two apart. There Dy is trivalent, with its 4f electrons held in the core, so their levels are left out of the gap. The learned potential is poor for open 4f shells, so it melted Y in place of Sm, and only the DFT relaxation tells the two apart. There Sm is trivalent, with its 4f electrons held in the core, so their levels are left out of the gap.", "check_against_measurements": "This method missed its check: for six elements, differences between mean shifts were 0.32 V off, where 0.25 was allowed and predicting no change gives 0.44. That supports a large change's direction, and not its size. The other quantities are unchecked. Measured with Dy alone, in other stacks: about −0.25 V from a 1 nm cap, of which an unknown share reached the interface (Van Elshocht et al., Journal of Vacuum Science and Technology B 27, 209, 2009). No measured shift was compared for Sm.", "limits": "There is no silicon channel, gate metal or fixed charge, and the layer was put at the interface by hand. The potentials have no explicit long-range electrostatics. PET-MAD's energies favour large dipoles more than r²SCAN's do, so it probably exaggerates differences between layers. The slab's free faces can set its gap. The melt's height is fixed by an assumed volume for each oxide, which the added thickness mostly repeats.", "note": "This is one small glass. Its step scatters from glass to glass by 0.6 to 1.2 V, depending on the layer, so only the mean of many is a prediction. A state's shares are as our DFT code divides it among the atoms, and another division would give other shares.", "caution": "Some of these results are doubtful; see the notes after them.", "zero_of_the_shifts": "The blank only adds HfO₂ to HfO₂, which should shift nothing, yet its vacuum step lies 0.26 ± 0.05 V from that of the stack with no layer, for an unknown cause. So the zero of these shifts is unsure by about that much, and those from the blank were mostly more negative than the measured ones.", "threshold_shift_of_all_cells_V": {"mean": -0.396, "standard_error": 0.062, "cells": 128, "mean_from_the_stack_with_no_layer": -0.131}, "r2SCAN": {"vacuum_step_hafnia_less_silica_eV": 0.337, "slab_gap_eV": 3.773, "highest_filled_state_shares": {"O": 0.95, "Si": 0.0, "Hf": 0.04, "Dy": 0.0, "Sm": 0.0}, "lowest_empty_state_shares": {"O": 0.7, "Si": 0.17, "Hf": 0.02, "Dy": 0.08, "Sm": 0.03}, "threshold_shift_V": -2.243, "largest_force_left_eV_per_angstrom": 0.083, "dopants": {"Dy": {"effective_coordination_number": 5.05, "oxygen_bond_angstrom": 2.246, "share_of_its_oxygens_on_Si": 0.28, "share_of_its_oxygens_on_Hf": 0.68}, "Sm": {"effective_coordination_number": 4.7, "oxygen_bond_angstrom": 2.315, "share_of_its_oxygens_on_Si": 0.8, "share_of_its_oxygens_on_Hf": 0.3}}, "Si_O_Si_bridges": 44, "oxygens_on_one_Si": 8, "O_O_bonds": 0}, "structure_from_the_learned_potentials": {"cell_angstrom": [10.5, 10.5, 29.0], "elements": "O O O O O Si O Si O O O O Si O Si O Si O Si O O O O Si O Si Si Si O Si O O O Si O Si Si O Si Si O O Si O O Si O Si O O O O O O O Si Si O O O O Si O O O O O O Si O O Si O Hf O O O O Hf Hf O O Hf O O Hf O O Hf O Hf O O O O O Hf O Hf O O O O O O O Hf O O O Hf Hf Hf O O Hf O Hf Hf O O O Hf Hf Hf O O O O O O Hf Hf Hf O O Hf O O O O O O Hf O Dy O O Dy O Dy Sm Dy O O Dy O O O O Dy Sm O O", "tags": "00010111010101100110000000010110111000000010110111001100010111111011110112222121121122112121222212112222122121122112121222111122211211121111121211111111111111111111", "positions_angstrom": [[1.98, 3.914, 7.897], [7.871, 2.614, 8.015], [5.545, 5.747, 6.519], [5.306, 8.142, 10.464], [4.013, 0.08, 5.939], [1.35, 4.034, 13.579], [3.415, 4.257, 10.601], [10.047, 4.417, 11.338], [9.98, 6.447, 5.137], [8.327, 4.516, 14.385], [4.756, 4.007, 8.286], [0.792, 8.296, 11.731], [0.583, 4.335, 8.626], [7.224, 9.648, 9.769], [3.816, 8.354, 11.107], [0.914, 9.46, 8.876], [7.845, 2.907, 6.4], [0.331, 3.459, 12.412], [2.08, 10.38, 9.497], [8.814, 4.104, 5.879], [8.344, 1.584, 5.564], [6.611, 7.559, 8.196], [1.002, 4.284, 5.483], [5.262, 9.753, 6.555], [1.362, 9.98, 6.363], [8.335, 0.04, 6.087], [10.143, 5.045, 5.978], [0.362, 9.839, 11.832], [5.351, 8.254, 5.931], [6.051, 4.9, 12.085], [0.775, 10.267, 13.328], [2.798, 0.661, 8.19], [9.588, 5.685, 12.268], [8.029, 0.094, 10.806], [2.384, 2.886, 14.067], [9.176, 7.733, 5.776], [5.084, 4.227, 6.717], [10.095, 8.07, 7.072], [2.203, 3.553, 6.309], [0.196, 9.522, 7.428], [6.27, 3.27, 6.149], [4.989, 9.603, 8.142], [5.781, 1.932, 11.972], [9.394, 0.018, 7.342], [8.76, 1.208, 9.942], [4.813, 3.802, 9.867], [2.123, 1.965, 6.004], [3.24, 5.499, 11.624], [9.228, 9.898, 11.609], [2.05, 5.339, 12.714], [6.756, 10.362, 6.426], [8.835, 9.25, 5.158], [3.109, 6.897, 10.87], [3.831, 8.733, 12.675], [10.26, 2.956, 8.799], [2.582, 0.539, 6.591], [6.294, 7.138, 6.649], [3.245, 9.533, 10.19], [7.734, 7.048, 5.968], [6.276, 3.385, 12.596], [8.729, 3.739, 10.609], [8.463, 5.802, 13.504], [7.021, 6.042, 12.693], [8.831, 9.654, 16.431], [1.268, 0.431, 10.845], [10.331, 5.324, 7.58], [5.165, 2.317, 10.477], [0.572, 4.929, 10.152], [8.805, 2.655, 9.339], [4.598, 5.53, 12.602], [3.7, 4.014, 5.901], [6.02, 8.759, 9.142], [6.658, 5.093, 18.383], [1.725, 7.429, 22.335], [5.222, 0.746, 23.863], [10.474, 1.059, 22.036], [5.222, 3.553, 23.801], [8.766, 4.879, 20.137], [8.726, 2.179, 22.33], [7.909, 8.023, 15.948], [10.343, 7.117, 18.517], [1.722, 0.746, 23.858], [10.312, 3.492, 19.512], [3.515, 10.284, 18.195], [5.226, 8.806, 23.809], [5.226, 7.43, 22.34], [9.33, 4.249, 17.808], [3.493, 7.686, 18.139], [3.476, 10.095, 23.434], [1.809, 7.687, 20.251], [10.476, 10.097, 23.432], [5.939, 4.838, 10.467], [3.474, 1.06, 22.043], [8.725, 5.994, 23.86], [5.22, 5.992, 23.863], [6.979, 8.838, 21.858], [1.762, 0.904, 18.664], [10.474, 6.312, 22.041], [8.628, 0.797, 17.58], [5.236, 7.71, 20.192], [1.723, 5.993, 23.856], [3.474, 6.313, 22.04], [1.721, 3.553, 23.796], [6.974, 6.314, 22.048], [8.716, 2.327, 20.233], [3.468, 3.583, 21.846], [10.472, 4.842, 23.425], [5.232, 2.687, 20.016], [10.474, 8.833, 21.855], [6.949, 7.772, 17.968], [7.153, 3.564, 19.76], [3.471, 4.843, 23.427], [5.223, 2.179, 22.334], [5.438, 10.322, 19.86], [4.095, 7.665, 15.786], [6.976, 10.096, 23.439], [8.676, 9.998, 19.228], [1.723, 2.178, 22.327], [6.965, 8.969, 19.732], [1.728, 8.804, 23.804], [8.723, 3.555, 23.799], [10.47, 3.584, 21.842], [8.464, 6.236, 18.682], [2.589, 8.867, 16.606], [0.136, 8.739, 19.631], [8.205, 1.818, 15.848], [6.973, 3.587, 21.848], [6.975, 1.064, 22.049], [8.726, 8.805, 23.812], [5.53, 2.629, 15.877], [4.015, 4.942, 17.411], [6.973, 4.844, 23.432], [5.219, 1.171, 18.418], [3.496, 8.875, 19.784], [8.565, 7.651, 20.23], [8.729, 0.747, 23.86], [5.104, 6.612, 17.334], [1.654, 2.443, 20.131], [8.826, 6.358, 16.634], [6.642, 9.005, 14.641], [1.735, 10.206, 20.196], [3.483, 8.837, 21.853], [7.097, 2.242, 18.235], [8.726, 7.432, 22.34], [10.435, 1.723, 18.157], [5.255, 7.53, 14.038], [3.048, 10.455, 15.466], [3.345, 2.268, 17.982], [0.492, 5.764, 16.916], [6.281, 6.35, 15.692], [6.493, 0.732, 15.118], [0.649, 7.284, 13.614], [7.573, 3.925, 16.326], [1.347, 4.61, 18.658], [7.018, 0.876, 11.828], [3.614, 3.282, 16.064], [1.002, 9.582, 17.871], [4.848, 1.259, 13.078], [6.376, 0.085, 17.201], [8.935, 7.219, 14.158], [3.236, 3.967, 19.514], [2.76, 0.556, 13.506], [1.293, 7.629, 15.675], [0.799, 4.912, 14.807]]}, "structure_after_r2SCAN": {"cell_angstrom": [10.5, 10.5, 29.0], "elements": "O O O O O Si O Si O O O O Si O Si O Si O Si O O O O Si O Si Si Si O Si O O O Si O Si Si O Si Si O O Si O O Si O Si O O O O O O O Si Si O O O O Si O O O O O O Si O O Si O Hf O O O O Hf Hf O O Hf O O Hf O O Hf O Hf O O O O O Hf O Hf O O O O O O O Hf O O O Hf Hf Hf O O Hf O Hf Hf O O O Hf Hf Hf O O O O O O Hf Hf Hf O O Hf O O O O O O Hf O Dy O O Dy O Dy Sm Dy O O Dy O O O O Dy Sm O O", "tags": "00010111010101100110000000010110111000000010110111001100010111111011110112222121121122112121222212112222122121122112121222111122211211121111121211111111111111111111", "positions_angstrom": [[1.98, 3.914, 7.897], [7.871, 2.614, 8.015], [5.545, 5.747, 6.519], [5.304, 8.148, 10.466], [4.013, 0.08, 5.939], [1.317, 4.072, 13.464], [3.427, 4.138, 10.589], [10.005, 4.467, 11.279], [9.98, 6.447, 5.137], [8.349, 4.615, 14.208], [4.756, 4.007, 8.286], [0.857, 8.249, 11.357], [0.583, 4.335, 8.626], [7.208, 9.674, 9.727], [3.757, 8.271, 11.017], [0.914, 9.46, 8.876], [7.845, 2.907, 6.4], [0.257, 3.488, 12.346], [2.091, 10.369, 9.479], [8.814, 4.104, 5.879], [8.344, 1.584, 5.564], [6.611, 7.559, 8.196], [1.002, 4.284, 5.483], [5.262, 9.753, 6.555], [1.362, 9.98, 6.363], [8.335, 0.04, 6.087], [10.143, 5.045, 5.978], [0.366, 9.728, 11.658], [5.351, 8.254, 5.931], [6.051, 4.917, 12.028], [0.735, 9.932, 13.224], [2.798, 0.661, 8.19], [9.569, 5.78, 12.123], [8.048, 0.093, 10.754], [2.371, 2.922, 13.88], [9.176, 7.733, 5.776], [5.084, 4.227, 6.717], [10.095, 8.07, 7.072], [2.203, 3.553, 6.309], [0.196, 9.522, 7.428], [6.27, 3.27, 6.149], [4.989, 9.603, 8.142], [5.842, 1.934, 11.906], [9.394, 0.018, 7.342], [8.792, 1.21, 9.906], [4.841, 3.765, 9.849], [2.123, 1.965, 6.004], [3.242, 5.444, 11.532], [9.244, 9.828, 11.48], [2.022, 5.34, 12.575], [6.756, 10.362, 6.426], [8.835, 9.25, 5.158], [3.154, 6.789, 10.672], [3.672, 8.601, 12.586], [10.26, 2.956, 8.799], [2.582, 0.539, 6.591], [6.294, 7.138, 6.649], [3.253, 9.494, 10.117], [7.734, 7.048, 5.968], [6.286, 3.4, 12.533], [8.691, 3.777, 10.553], [8.455, 5.919, 13.358], [6.998, 6.108, 12.557], [8.794, 9.814, 16.178], [1.305, 0.441, 10.833], [10.331, 5.324, 7.58], [5.263, 2.28, 10.392], [0.572, 4.952, 10.121], [8.804, 2.667, 9.332], [4.578, 5.506, 12.533], [3.7, 4.014, 5.901], [6.013, 8.757, 9.144], [6.594, 5.237, 18.161], [1.67, 7.568, 22.075], [5.168, 0.884, 23.603], [10.42, 1.198, 21.776], [5.167, 3.692, 23.541], [8.707, 5.012, 19.903], [8.671, 2.317, 22.07], [7.892, 8.171, 15.762], [10.28, 7.246, 18.301], [1.668, 0.885, 23.598], [10.262, 3.618, 19.29], [3.471, 10.408, 17.967], [5.171, 8.945, 23.549], [5.171, 7.569, 22.079], [9.268, 4.367, 17.589], [3.465, 7.792, 17.935], [3.421, 10.233, 23.174], [1.762, 7.829, 19.989], [10.422, 10.235, 23.172], [5.93, 4.844, 10.414], [3.419, 1.199, 21.783], [8.67, 6.132, 23.6], [5.165, 6.131, 23.602], [6.924, 8.977, 21.598], [1.71, 1.029, 18.422], [10.42, 6.451, 21.781], [8.6, 0.956, 17.363], [5.207, 7.849, 19.924], [1.668, 6.131, 23.596], [3.419, 6.452, 21.78], [1.666, 3.692, 23.535], [6.919, 6.452, 21.787], [8.66, 2.451, 19.968], [3.413, 3.721, 21.585], [10.417, 4.981, 23.165], [5.173, 2.828, 19.743], [10.419, 8.972, 21.594], [6.909, 7.915, 17.714], [7.1, 3.696, 19.518], [3.416, 4.982, 23.167], [5.168, 2.317, 22.074], [5.402, 10.488, 19.619], [4.108, 7.786, 15.604], [6.921, 10.235, 23.179], [8.635, 10.131, 18.968], [1.668, 2.316, 22.067], [6.908, 9.126, 19.486], [1.673, 8.943, 23.544], [8.668, 3.693, 23.539], [10.415, 3.723, 21.582], [8.41, 6.378, 18.465], [2.574, 8.955, 16.434], [0.075, 8.878, 19.388], [8.17, 1.959, 15.625], [6.918, 3.726, 21.588], [6.92, 1.202, 21.789], [8.671, 8.944, 23.552], [5.462, 2.688, 15.727], [3.956, 5.06, 17.202], [6.918, 4.982, 23.172], [5.17, 1.319, 18.166], [3.444, 9.006, 19.55], [8.498, 7.8, 19.978], [8.674, 0.886, 23.6], [5.082, 6.707, 17.153], [1.608, 2.571, 19.88], [8.783, 6.474, 16.421], [6.608, 9.085, 14.451], [1.675, 10.35, 19.954], [3.428, 8.975, 21.593], [7.057, 2.381, 17.986], [8.671, 7.571, 22.08], [10.396, 1.86, 17.912], [5.266, 7.569, 13.886], [3.001, 10.538, 15.278], [3.28, 2.396, 17.739], [0.442, 5.857, 16.748], [6.237, 6.352, 15.496], [6.484, 0.82, 14.943], [0.704, 7.421, 13.46], [7.518, 4.061, 16.134], [1.284, 4.747, 18.462], [7.098, 0.9, 11.804], [3.564, 3.417, 15.862], [0.963, 9.701, 17.631], [4.885, 1.236, 12.965], [6.348, 0.188, 16.999], [8.903, 7.352, 13.97], [3.181, 4.081, 19.29], [2.691, 0.612, 13.294], [1.301, 7.674, 15.577], [0.826, 4.932, 14.708]]}, "notes_on_the_results": {"known_limit": "Where our DFT code holds a lanthanide's 4f shell in the core, it uses pslibrary's PAW files with an added f projector. That projector was set by agreement with VASP, so a repeat in VASP isn't wholly independent. "}, "run_times": ["melt and quench of 2 cells with the learned potential PET-MAD, 64 runs (164 atoms): 2,102 to 5,793 s each on 4 vCPUs (AMD EPYC, Intel Xeon).", "r²SCAN relaxation in our DFT code, 128 runs (164 atoms): 162 to 1,256 s each on 16 vCPUs (AMD EPYC, Intel Xeon).", "HSE06 single point in our DFT code, 4 runs (164 atoms): 432 to 1,277 s each on 16 vCPUs (AMD EPYC, Intel Xeon)."]}